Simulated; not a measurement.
{"formula": "LaS", "space_group": "Fm-3m", "property": "relaxed structure and ground state", "method": {"name": "vdW-DF2", "program": "VASP 6.6.1", "in_general": "The crystal is relaxed with density functional theory in VASP, a plane-wave PAW code, using vdW-DF2, a nonlocal van der Waals functional, with spin. DFT starts from a learned potential's guess (PET-MAD or PET-OMat) where that lies near the starting structure, and from the starting structure too where the guess goes far. A few collinear magnetic orders are tried wherever a moment survives, and the relaxation keeps the starting symmetry unless such an order lowers it. All this is at 0 K, for perfectly ordered crystals, without zero-point energy, spin–orbit coupling or a Hubbard U. VASP gives the energies, forces and stresses, and our own optimiser moves the atoms and the cell, with the stress corrected for the finite cutoff."}, "structure": {"cell": {"a": 6.038}, "sites": [["La", "4a", 0, 0, 0], ["S", "4b", 0.5, 0.5, 0.5]], "relaxed_in": "vdW-DF2", "starting_structure": "a measured one from the Crystallography Open Database", "before_relaxation": {"space_group": "Fm-3m", "cell": {"a": 5.854}, "sites": [["La", "4a", 0, 0, 0], ["S", "4b", 0.5, 0.5, 0.5]]}}, "values": {"volume_Å3_per_atom": 27.52, "density_g_per_cm3": 5.16, "formation_energy_eV_per_atom": -2.264, "band_gap_eV": 0.0, "magnetic_order": "none"}, "measured": ["Measured at an unlisted temperature: a = 5.854 Å (High Temperature Science 2, 398, 1970; COD 1539531). The relaxed volume is 9.7% larger."], "notes_on_the_results": {"notes": ["Relaxed LaS: space group Fm-3m, 2 atoms in the primitive cell, 27.52 Å³ per atom, 5.16 g/cm³", "Neighbours: La has 6 S at 3.02 Å [LaS₆ octahedron]. S has 6 La at 3.02 Å.", "Formation energy: −2.264 eV per atom, from double hcp La (space group P6_3/mmc) and orthorhombic S₈ (space group Fddd).", "Magnetism: no moments. No lower state came from starting with parallel spins.", "Band gap (vdW-DF2): none, so it is a metal. The density of states at the Fermi level, averaged over about 0.1 eV, is 0.75 per eV per atom."]}, "run_times": {"this_calculation": ["VASP, vdW-DF2 single point, 3 runs (2 atoms, light settings): from 15 s (5×5×5 k-mesh, spin-polarised) to 20 s (9×9×9 k-mesh, spin-polarised) on 16 vCPUs, summing to 51 s.", "The learned potential PET-OMat, finite-difference Hessian to precondition DFT's relaxation, 2 runs (2 atoms): 8 to 10 s each on 4 vCPUs (AMD EPYC).", "VASP, vdW-DF2 relaxation, 2 runs (2 atoms, 3 steps): 59 s (1,024 k-points) and 66 s (2,000 k-points) on 16 vCPUs (AMD EPYC).", "VASP, vdW-DF2 single point with band energies (2 atoms, 9×9×9 k-mesh, bands at 72 k-points): 27 s on 16 vCPUs (AMD EPYC).", "Together these used 55 vCPU-minutes."]}}